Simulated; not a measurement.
{"formula": "La2PrNdO4Se3", "space_group": "Amm2", "property": "refractive index and optical absorption", "method": {"name": "r²SCAN by independent particles, moved to HSE06's gap, without excitons, local fields, phonons or spin–orbit coupling", "program": "our DFT code", "known_error": "We have no test with 4f electrons held in the core, and in our tests on 54 other crystals with direct gaps over 1.2 eV, it missed the refractive index measured below the gap by 3% on average."}, "notes": ["The onsets share the error of HSE06's gap. In our tests on six semiconductors with 4f electrons in the core, HSE06's gap was narrower than the measured one, mostly an edge of absorption, by 0.35 eV on average and by up to 0.6.", "Coordinates of k are in the reciprocal axes of the conventional cell.", "The remaining notes are on the crystal's structure and ground state.", "Pr and Nd are calculated as trivalent, with their 4f electrons held in the core, so those moments and levels are left out. Their PAW files are pslibrary's, regenerated with an added f projector that was set by agreement with VASP.", "Pr's filled 4f level can really lie above the anions' bands, and narrow the gap greatly.", "The gap in r²SCAN is typically 20 to 30% too narrow, by our tests."], "values": {"refractive_index_at_long_wavelengths": 2.61, "electronic_permittivity": 6.8, "refractive_index_at_589_nm": 3.14, "refractive_index_at_589_nm_by_polarisation": {"along a": 4.3, "along b": 2.4, "along c": 2.31}, "birefringence_at_long_wavelengths": 0.966, "birefringence_at_589_nm": 1.998, "abbe_number": null, "onset_of_direct_absorption_at_1_per_μm_eV": 2.39, "onset_above_band_gap_eV": 0.1, "onset_of_direct_absorption_at_10_per_μm_eV": 2.46, "direct_absorption_at_589_nm_per_μm": 0, "efficiency_of_an_ideal_solar_cell_0.5_μm_thick_by_direct_absorption_percent": 14.1}, "structure": {"cell": {"a": 8.548, "b": 4.074, "c": 13.125}, "sites": [["La", "4c", 0.2381, 0, 0], ["Pr", "2a", 0, 0, 0.3162], ["Nd", "2b", 0.5, 0, 0.3333], ["O", "2a", 0, 0, 0.9041], ["O", "2b", 0.5, 0, 0.9294], ["O", "4c", 0.2453, 0, 0.4041], ["Se", "2a", 0, 0, 0.6298], ["Se", "4c", 0.3548, 0, 0.6758]], "relaxed_in": "r²SCAN", "starting_structure": "a calculated one from the Open Quantum Materials Database"}, "ground_state": {"method": "r²SCAN", "program": "our DFT code", "energy_above_hull_meV_per_atom": 0, "magnetic_order_without_4f_moments": "none"}, "notes_on_the_results": {"notes": ["Every transition is moved up by 0.48 eV, which makes the least direct gap 2.34 eV, as in HSE06. The band gap in HSE06 is 2.28 eV, and without phonons nothing is absorbed between the two.", "The transition across r²SCAN's least direct gap, at the zone-boundary point k = (0.5, 0, 0), is weak: its Kane energy 2|p|²/m is 0.03 eV, as a mean over polarisations (0.00 along a, 0.09 along b and 0.00 along c). The first transition at that point whose mean Kane energy is 1 eV or more lies 0.06 eV higher.", "Some polarisation reaches 1 per μm at 2.38 eV, and at 3.62 eV all of them do, a spread of 1.24 eV. By axis, it is first reached at 2.38 eV along a, 3.62 eV along b and 3.56 eV along c.", "Up to 9 eV, the mean ε₂, smoothed by 0.1 eV, has peaks of 14 at 2.7 eV and 7.6 at 7.4 eV.", "The mean index rises by 1.7021 from 656 to 486 nm, for an Abbe number of 1.3, which doesn't count, since the crystal absorbs at or near those wavelengths.", "Sunlight (AM1.5G) offers 9.2 mA/cm² above the band gap of 2.28 eV, of which a film 500 nm thick on a mirror, with no reflection at its front, absorbs 7.8 by direct transitions. With only the radiative loss of a perfect absorber with that gap, a film's efficiency would be 14.1%.", "Local fields, which are strong in a molecule or a molecular ion, would lower the index most along its bonds, and can halve the birefringence. The 4f electrons of Pr and Nd are held in the core, so every transition from or to them is missing, and the real crystal can absorb light below these onsets. r²SCAN misplaces the f levels of La, so the transitions from or to them are unreliable."]}, "run_times": {"this_property": ["Our DFT code, HSE06 single point with band energies (11 atoms, 48 k-points, bands at 1 k-point): 2.0 min on 16 vCPUs (Intel Xeon).", "Our DFT code, r²SCAN single point with independent-particle optics (11 atoms, 96 k-points, 136 bands, k·p interpolation between the k-points): 2.5 min on 4 vCPUs (Intel Xeon).", "Our DFT code, r²SCAN single point with independent-particle optics (11 atoms, 96 k-points, 1 k-point for the optics, 53 empty bands): 62 s on 4 vCPUs (Intel Xeon).", "Together these used 46 vCPU-minutes."]}}